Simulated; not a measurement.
{"formula": "Co7O2(AsO6)(AsO4)", "space_group": "Imma", "property": "band gap", "method": {"name": "HSE06, without phonons or spin–orbit coupling", "program": "dft", "known_error": "In our tests on 44 magnetic insulators of 3d metals, HSE06 missed the measured gap, mostly an edge of absorption, by 0.7 eV on average, and was usually too wide."}, "notes": ["Excitations within a partly filled d shell can absorb light far below this gap.", "The remaining notes are on the crystal's structure and ground state.", "r²SCAN+U can choose the wrong magnetic order, or give one to a crystal that really has none."], "structure": {"cell": {"a": 5.841, "b": 18.123, "c": 8.5}, "sites": [["Co", "4c", 0.25, 0.25, 0.25], ["Co", "8g", 0.25, 0.0888, 0.25], ["Co", "8h", 0, 0.0718, 0.6284], ["Co", "8h", 0, 0.1643, 0.9784], ["As", "4a", 0, 0, 0], ["As", "4e", 0, 0.25, 0.621], ["O", "8h", 0, 0.0084, 0.2167], ["O", "8h", 0, 0.1692, 0.2189], ["O", "8h", 0, 0.1726, 0.7331], ["O", "8i", 0.2412, 0.25, 0.5085], ["O", "16j", 0.2182, 0.074, 0.9958]], "relaxed_in": "r²SCAN+U (U = 2.3 eV on Co)", "starting_structure": "a calculated one from the Materials Project"}, "values": {"band_gap_eV": 2.94, "gap_type": "direct", "valence_top_at": "Γ", "conduction_bottom_at": "Γ", "least_direct_gap_eV": 2.94, "sizes_of_the_largest_moments_within_atomic_spheres_μB": {"Co": 2.6}}, "ground_state": {"method": "r²SCAN+U", "program": "dft", "energy_above_hull_meV_per_atom": 0, "band_gap_eV": 2.03, "magnetic_order": "antiferromagnetic"}, "run_times": {"this_property": ["HSE06 single point with band energies (42 atoms, 16 k-points, bands at 3 k-points, spin-polarised): 3.4 min on 32 vCPUs (AMD EPYC)."]}}